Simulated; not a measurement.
{"formula": "RbLi(BH4)2", "space_group": "Cmc2_1", "property": "Seebeck coefficient against doping and temperature", "of": {"carriers": "electrons"}, "method": {"name": "Boltzmann equation at a constant relaxation time, on r²SCAN's bands with spin–orbit coupling", "program": "The DFT code and BoltzTraP2 26.3.1", "known_error": "In our only tests with gaps over 1 eV in r²SCAN, on three oxides and TiCoSb, whose gaps reach 2.2 eV, it fell short of all 14 measured coefficients, typically by a third."}, "notes": ["BoltzTraP2 interpolated the bands from 192 k-points that symmetry leaves distinct, and misses further points near the edges by about 4 meV.", "Each mass is that of one parabolic band with as many electrons and the same conductivity or Seebeck coefficient.", "The values without an axis are for grains of all orientations side by side.", "While one sign of carrier conducts, the coefficient depends on how the relaxation time changes with energy, and not on its length. The second set of values has scattering in proportion to the density of states, which in doped crystals missed measurements by more, nearly always falling short, and sometimes had the wrong sign.", "The highest power factor is sought among the dopings of 10¹⁷ to 10²¹ per cm³ that give the coefficient the carriers' own sign, and leave the Fermi level within 0.5 eV of the gap.", "Doping only moves the Fermi level in the static crystal's bands, which is crude at 10²¹ per cm³. Phonon drag and polarons are left out, and whether the crystal can be so doped or so heated isn't calculated.", "The remaining notes are on the crystal's structure and ground state.", "The gap in r²SCAN is typically 20 to 30% too narrow, by our tests."], "caution": "Some of these results are doubtful; see the notes after them.", "values": {"net_doping_per_cm3": [1e+18, 1e+19, 1e+20, 1e+21], "seebeck_coefficient_microvolt_per_K": {"300 K": [-444, -250, -89, null], "600 K": [-533, -336, -153, null], "900 K": [-585, -388, -198, -58]}, "seebeck_coefficient_with_scattering_by_density_of_states_microvolt_per_K": {"300 K": [-396, -207, -64, null], "600 K": [-487, -292, -116, null], "900 K": [-539, -342, -157, -29]}, "seebeck_coefficient_by_axis_microvolt_per_K": {"a": {"300 K": [-444, -250, -88, null], "600 K": [-532, -335, -152, null], "900 K": [-584, -386, -197, -58]}, "b": {"300 K": [-443, -250, -89, null], "600 K": [-532, -336, -153, null], "900 K": [-584, -387, -197, -56]}, "c": {"300 K": [-447, -253, -92, null], "600 K": [-536, -339, -155, null], "900 K": [-589, -392, -202, -59]}}, "conductivity_over_relaxation_time_1e18_per_ohm_m_s": {"300 K": [0.045, 0.44, 4.4, null], "600 K": [0.044, 0.44, 4.4, null], "900 K": [0.043, 0.43, 4.3, 39]}, "conductivity_over_relaxation_time_by_axis_1e18_per_ohm_m_s": {"a": {"300 K": [0.053, 0.53, 5.2, null], "600 K": [0.052, 0.52, 5.1, null], "900 K": [0.051, 0.51, 5.0, 45]}, "b": {"300 K": [0.058, 0.58, 5.7, null], "600 K": [0.057, 0.57, 5.7, null], "900 K": [0.056, 0.56, 5.6, 50]}, "c": {"300 K": [0.023, 0.23, 2.3, null], "600 K": [0.023, 0.23, 2.3, null], "900 K": [0.023, 0.23, 2.3, 22]}}, "fermi_level_above_the_conduction_band_bottom_eV": {"300 K": [-0.07, 0.0, 0.11, null], "600 K": [-0.19, -0.07, 0.09, null], "900 K": [-0.33, -0.15, 0.06, 0.5]}, "conductivity_mass_in_electron_masses": {"300 K": [0.63, 0.63, 0.64, null], "600 K": [0.64, 0.64, 0.65, null], "900 K": [0.65, 0.65, 0.66, 0.72]}, "seebeck_mass_in_electron_masses": {"300 K": [0.68, 0.68, 0.68, null], "600 K": [0.68, 0.68, 0.68, null], "900 K": [0.68, 0.68, 0.68, 0.65]}, "highest_power_factor_over_relaxation_time_1e10_W_per_m_K2_s": {"300 K": 3.8, "600 K": 10, "900 K": 19}, "doping_at_that_power_factor_per_cm3": {"300 K": 5e+19, "600 K": 1e+20, "900 K": 2e+20}, "seebeck_coefficient_at_that_power_factor_microvolt_per_K": {"300 K": -130, "600 K": -135, "900 K": -135}, "gap_of_these_bands_eV": 6.31}, "structure": {"cell": {"a": 4.5, "b": 14.2, "c": 7.838}, "sites": [["Rb", "4a", 0, 0.1269, 0], ["Li", "4a", 0, 0.3961, 0.0558], ["B", "4a", 0, 0.1881, 0.5843], ["B", "4a", 0, 0.4845, 0.7778], ["H", "4a", 0, 0.102, 0.5759], ["H", "4a", 0, 0.2218, 0.4412], ["H", "4a", 0, 0.4306, 0.3028], ["H", "4a", 0, 0.4692, 0.6246], ["H", "8b", 0.2191, 0.2133, 0.6648], ["H", "8b", 0.2239, 0.4505, 0.839]], "relaxed_in": "r²SCAN", "starting_structure": "a calculated one from the Materials Cloud three-dimensional crystals database, as copied in the data set Massive Atomic Diversity"}, "ground_state": {"method": "r²SCAN", "program": "dft", "energy_above_hull_meV_per_atom": 9, "magnetic_order": "none"}, "notes_on_the_results": {"notes": ["The bands have a gap of 6.31 eV, against a gap of 6.31 eV without spin–orbit coupling.", "Within 0.3 eV of their bottom, the conduction bands have minima at the zone-boundary point k = (0, 1, 0) (one valley). Here k is in the reciprocal axes of the conventional cell. Valleys with a barrier of under 15 meV between them count as one.", "A null Seebeck coefficient at one doping is where the Fermi level would lie over 0.5 eV beyond the gap, which wasn't calculated.", "The remaining notes are on the crystal's structure and ground state.", "The crystal lies 9 meV per atom above another structure of this formula, one built by analogy with a form of KLiB₂H₈, in space group Pnma."]}, "run_times": {"this_property": ["r²SCAN+SOC single point with band energies, 3 runs (24 atoms, 45 k-points): from 12 s (bands at 37 k-points) to 29 s (bands at 155 k-points) on 16 vCPUs (AMD EPYC), summing to 54 s.", "BoltzTraP2, band interpolation and Boltzmann transport (24 atoms, 24 bands, 192 irreducible k-points): 11 s on 4 vCPUs (Intel Xeon).", "BoltzTraP2, band interpolation and search for valleys (24 atoms, 24 bands, 192 irreducible k-points): 5 s on 4 vCPUs (Intel Xeon).", "Together these used 15 vCPU-minutes."]}}